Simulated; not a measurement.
{"formula": "BaHfF6", "space_group": "R-3m", "property": "lattice thermal conductivity", "of": {"temperature_K": 300}, "method": {"name": "harmonic phonons by finite displacements in r²SCAN", "program": "Our DFT code for the forces and phonopy 4.13 for the interpolation, with our own scripts for the force constants and sums", "known_error": "In our tests of r²SCAN, 11 of 136 crystals with a measured structure had an imaginary mode, and in 7 crystals whose lowest mode was at 20i to 73i cm⁻¹, VASP's lay within 9 cm⁻¹ of it."}, "notes": ["The values leave out spin–orbit coupling.", "The remaining notes are on the crystal's structure and ground state.", "The gap of a halide in r²SCAN is typically 25 to 35% too narrow, by our tests."], "caution": "Some of these results are doubtful; see the notes after them.", "structure": {"cell": {"a": 7.537, "c": 7.525}, "sites": [["Ba", "3a", 0, 0, 0], ["Hf", "3b", 0, 0, 0.5], ["F", "18h", 0.1204, 0.8796, 0.6643]], "relaxed_in": "r²SCAN", "starting_structure": "a calculated one from the Alexandria database"}, "values": {"conductivity_W_per_m_K": null}, "ground_state": {"method": "r²SCAN", "program": "our DFT code", "energy_above_hull_meV_per_atom": 36, "magnetic_order": "none"}, "notes_on_the_results": {"notes": ["No conductivity was calculated, since the Boltzmann equation needs every phonon to be real.", "There are imaginary modes at 2 of the 6 wavevectors that were calculated. The lowest calculated mode is 56i cm⁻¹ at Γ. It has 100% of its kinetic energy on F, and moves the atoms mostly perpendicular to c. F moves furthest. So the crystal would distort at 0 K, unless zero-point motion prevents it. Heat can make such a structure stable, which harmonic phonons can't show.", "The remaining notes are on the crystal's structure and ground state.", "The crystal lies 36 meV per atom above another structure of this formula, one built by analogy with a form of BaZrF₆, in space group P2_1/c."]}, "run_times": {"this_property": ["Our DFT code, r²SCAN single point, 28 runs: from 14 s (8 atoms, 128 k-points) to 49 s (16 atoms, 4×4×4 k-mesh) on 4 vCPUs, summing to 9.9 min.", "Our DFT code, r²SCAN single point, 11 runs (32 atoms, 32 k-points): 13 to 19 s each on 16 vCPUs (AMD EPYC), summing to 3.0 min.", "Our DFT code, r²SCAN DFPT permittivity and Born charges with their ground state (8 atoms, 108 k-points, further k-points of its own for the field's response): 13 s on 4 vCPUs (AMD EPYC).", "phonopy, phonon spectrum and thermal properties from given force constants (8 atoms): 2 s on 4 vCPUs (AMD EPYC).", "phonopy, phonon density of states from given force constants (8 atoms): 2 s on 4 vCPUs (AMD EPYC).", "Together these used 88 vCPU-minutes."]}}